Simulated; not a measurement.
{"formula": "Hf3Al3C5", "space_group": "P6_3/mmc", "property": "a calculation that gave no result", "of": {"calculation": "a search for hops in a learned potential", "settings": {"ion": "Al", "by": "interstitial"}}, "method": {"name": "a search for hops in a learned potential, for the crystal as relaxed in r²SCAN", "program": "UPET 0.3.1, and the DFT code"}, "structure": {"cell": {"a": 3.319, "c": 27.392}, "sites": [["Hf", "2a", 0, 0, 0], ["Hf", "4f", "1/3", "2/3", 0.5944], ["Al", "2b", 0, 0, 0.25], ["Al", "4f", "1/3", "2/3", 0.1765], ["C", "2c", "1/3", "2/3", 0.25], ["C", "4e", 0, 0, 0.151], ["C", "4f", "1/3", "2/3", 0.0497]], "relaxed_in": "r²SCAN", "starting_structure": "a calculated one from the Materials Project"}, "ground_state": {"method": "r²SCAN", "program": "dft", "energy_above_hull_meV_per_atom": 0, "magnetic_order": "none"}, "notes_on_the_results": {"notes": ["No barrier is given for interstitial Al, since the search in the learned potential failed to reach the saddle of a hop that may decide the barrier, and a second search, in PET-OMat, gave no sound path either. So DFT had no sound path to calculate. The search ran in the learned potential PET-MAD, in a supercell of 154 atoms that repeats every 8.8 Å, with the crystal's lattice held. The interstitial and its saddles were then relaxed again in a cell of 308 atoms (8.8 Å), whose energies are given. In PET-MAD the perfect supercell is slightly unstable: relaxed from small random shifts, its atoms end up to 0.15 Å from their sites, and its energy falls by 0.3 meV per atom, or 0.04 eV in all. The hops are those of the distorted supercell, with one of each kind standing for the rest. The interstitial is at (0.67, 0.33, 0.21), with 6 C at 2.07 to 2.41 Å and 6 Al at 2.37 to 2.51 Å. Energies are counted from the interstitial's lowest form. The lowest hop is one in which 2 atoms move together, by 2.15 and 2.14 Å, with its saddle at 1.07 eV. Of 6 candidate hops, 1 was followed to a saddle. As the potential relaxes them, without DFT, the hops that it followed to a saddle cross the crystal in the ab plane at 1.07 eV, which is at best an upper limit. That figure doesn't count as a value. Halfway along, and roughly relaxed by the potential in the smaller cell, one hop whose saddle wasn't reached lies at 0.62 eV. The search broke down there, so that is no result. The search was then repeated with PET-OMat as the potential. As the potential relaxes them, without DFT, the hops that it followed to a saddle cross the crystal in the ab plane at 1.07 eV, which is at best an upper limit. That figure doesn't count as a value. Halfway along, and roughly relaxed by the potential in the smaller cell, one hop whose saddle wasn't reached lies at 0.55 eV. The search broke down there, so that is no result. Every barrier, place, length and energy here, but the perfect crystal's, comes from structures that the learned potential relaxed and DFT didn't. Fixed settings of the search for hops, unless a run says otherwise: BFGS relaxes the defect's forms to 0.015 eV/Å or for 150 steps, whichever comes first. Each hop is first relaxed halfway along, in up to 5 of the roomiest ways past the atoms in between. Only hops that may bear on a barrier, and a few more, get a band, by one of those ways. Another way gets one only if its middle lies below that band's top, so a lower way can be missed. A band starts with 5 to 9 images between its ends, and has springs of 1 eV/Å² and the improved tangent. FIRE moves it to 0.3 eV/Å or for 25 steps, and then, with its top image climbing and looser limits for the others, to 0.04 eV/Å or for 80 steps. A band that passes a resting place is split there. A top image that hasn't settled is then moved on its own, by BFGS. A hop is given up if its ends relax to other places, if over 0.12 eV/Å is left on its top image, or if an atom jumps over 2.2 Å between images. In a larger cell BFGS relaxes each form and saddle to 0.01 eV/Å or for 110 steps, with a saddle kept from moving along its band. Any band still running 120 minutes into the search is stopped, and so is any relaxation at 180 minutes. Within one search, any second potential only recalculates the energies, with no atom moved, and its figures aren't given here."]}, "run_times": {"this_calculation": ["The learned potential PET-MAD, relaxations and nudged elastic bands for an interstitial's hops, then single points of the smaller cell in PET-OMat (155 atoms, at least 1 path, minima and saddles relaxed again with 309 atoms): 7.4 min on 16 vCPUs (AMD EPYC).", "The learned potential PET-OMat, relaxations and nudged elastic bands for an interstitial's hops, then single points of the smaller cell in PET-MAD (155 atoms, at least 1 path, minima and saddles relaxed again with 309 atoms): 6.9 min on 16 vCPUs (AMD EPYC).", "Together these used 3.8 vCPU-hours."]}}